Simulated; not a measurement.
{"formula": "Eu7Cl2F12", "space_group": "P-6", "property": "refractive index and optical absorption", "method": {"name": "r²SCAN by independent particles, moved to HSE06's gap, without excitons, local fields, phonons or spin–orbit coupling", "program": "dft", "known_error": "We have no test on magnets, and in our tests on 54 other crystals with direct gaps over 1.2 eV, it missed the refractive index measured below the gap by 3% on average."}, "notes": ["The onsets share the error of HSE06's gap. In our tests on three rock-salt chalcogenides of divalent europium, HSE06's gap was 1 to 1.5 eV narrower than the measured one, and we have no test on its other compounds.", "The remaining notes are on the crystal's structure and ground state.", "r²SCAN can make the volume of a compound of divalent Eu 5% too small.", "r²SCAN puts europium's filled 4f states too high, so the real gap may be much wider than r²SCAN's.", "r²SCAN can choose the wrong magnetic order, or give one to a crystal that really has none."], "caution": "Some of these results are doubtful; see the notes after them.", "structure": {"cell": {"a": 9.98, "c": 3.894}, "sites": [["Eu", "1a", 0, 0, 0], ["Eu", "3j", 0.4104, 0.1119, 0], ["Eu", "3k", 0.1148, 0.7119, 0.5], ["Cl", "1c", "1/3", "2/3", 0], ["Cl", "1f", "2/3", "1/3", 0.5], ["F", "3j", 0.1192, 0.2762, 0], ["F", "3j", 0.4303, 0.3688, 0], ["F", "3k", 0.0479, 0.4353, 0.5], ["F", "3k", 0.2153, 0.1203, 0.5]], "relaxed_in": "r²SCAN", "starting_structure": "a calculated one from the Materials Project"}, "values": {"refractive_index_at_long_wavelengths": 1.72, "electronic_permittivity": 2.97, "refractive_index_at_589_nm": 1.76, "refractive_index_at_589_nm_by_polarisation": {"across c": 1.76, "along c": 1.77}, "birefringence_at_long_wavelengths": 0.012, "birefringence_at_589_nm": 0.015, "abbe_number": 23, "onset_of_direct_absorption_at_1_per_μm_eV": 3.36, "onset_above_band_gap_eV": 0.37, "onset_of_direct_absorption_at_10_per_μm_eV": 4.4, "direct_absorption_at_589_nm_per_μm": 0, "efficiency_of_an_ideal_solar_cell_0.5_μm_thick_by_direct_absorption_percent": 2.1}, "ground_state": {"method": "r²SCAN", "program": "dft", "energy_above_hull_meV_per_atom": 0, "magnetic_order": "ferromagnetic", "kind_of_order_is_decided_in_this_method": false}, "notes_on_the_results": {"notes": ["Every transition is moved up by 2.14 eV, which makes the least direct gap 3.00 eV, as in HSE06. That is also its band gap.", "The transition across r²SCAN's least direct gap, at Γ, is weak: its Kane energy 2|p|²/m is 0.01 eV, as a mean over polarisations (0.01 across c and 0.02 along c). That is summed over the 6 transitions within about 0.03 eV of the lowest. No transition at that point up to 3.0 eV higher has a mean Kane energy of 1 eV.", "Direct absorption that is under 1 per μm, but can still matter in a thick piece, begins at the least direct gap of 3.00 eV.", "The polarisations' onsets lie close together: their spread, from where one reaches 1 per μm to where all do, is 0.05 eV.", "Up to 10 eV, the mean ε₂, smoothed, has a peak of 1.8 at 4.9 eV.", "Sunlight (AM1.5G) offers 1.9 mA/cm² above the band gap of 2.99 eV, of which a film 500 nm thick on a mirror, with no reflection at its front, absorbs 0.9. With only the radiative loss of a perfect absorber with that gap, a film's efficiency would be 2.1%. That is as uncertain as the absorption near the edge.", "The shift exceeds the gap that it corrects, so the strength of the absorption near the edge is uncertain. Where that absorption is strong, the index is uncertain too, even at long wavelengths. In a magnet one shift for all transitions is crude, and those within an ion's own shell, which colour many such crystals, are missing. r²SCAN misplaces the f levels of Eu, so the transitions from or to them are unreliable.", "The remaining notes are on the crystal's structure and ground state.", "The magnetic order is undecided, since the lowest states are too close to rank with confidence.", "The gap depends on the order: in r²SCAN and on the same k-points, another state, with a net moment of 7.0 μB per formula unit, has a gap that is 0.14 eV wider."]}, "run_times": {"this_property": ["HSE06 single point with band energies (21 atoms, 54 k-points, bands at 2 k-points, spin-polarised): 3.0 min on 16 vCPUs (AMD EPYC).", "r²SCAN single point with independent-particle optics, 2 runs (21 atoms, 160 k-points, spin-polarised): 92 s (1 k-point for the optics, 112 empty bands) and 27 min (153 empty bands) on 16 vCPUs (AMD EPYC).", "Together these used 8.4 vCPU-hours."]}}